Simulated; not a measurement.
{"formula": "La5MgZn6", "space_group": "Immm", "property": "electric field gradients and quadrupole couplings", "method": {"name": "r²SCAN", "program": "dft", "known_error": "In our tests on 74 crystals, none a known magnet or with a U, 83 quadrupole couplings lay typically 10% from the measured ones, but small ones can be far off, and in four salts with nearly degenerate d orbitals Fe's Mössbauer splittings were mostly 1.6 to 3 times too large."}, "notes": ["The gradients are for atoms at rest. Vzz is the tensor's principal value of largest size. A coupling is the size of eQVzz/h, for the isotope's tabulated quadrupole moment Q (Stone, IAEA, INDC(NDS)-0833, 2021). A site's number counts its element's sites in the structure's order.", "The gradients are those of the magnetic state, whose order, uneven filling of the orbitals or slight distortion can give a site a gradient or an asymmetry that the structure's symmetry forbids. Where it makes a site's atoms differ, the largest is given. An NQR line leaves out the hyperfine field of that order, which would split it."], "caution": "Some of these results are doubtful; see the notes after them.", "values": {"sites": {"La1": {"Vzz_1e21_V_per_m2": -4.93, "asymmetry": 0.1, "Vzz_axis": "along b", "isotope": "139La", "quadrupole_coupling_size_MHz": 24.6, "highest_NQR_line_MHz": 5.26}, "La2": {"Vzz_1e21_V_per_m2": -2.07, "asymmetry": 0.92, "Vzz_axis": "along a", "isotope": "139La", "quadrupole_coupling_size_MHz": 10.3, "highest_NQR_line_MHz": 2.01}, "La3": {"Vzz_1e21_V_per_m2": -4.7, "asymmetry": 0.32, "Vzz_axis": "along b", "isotope": "139La", "quadrupole_coupling_size_MHz": 23.4, "highest_NQR_line_MHz": 4.96}, "Mg": {"Vzz_1e21_V_per_m2": 0.12, "asymmetry": 0.81, "isotope": "25Mg", "quadrupole_coupling_size_MHz": 0.594, "highest_NQR_line_MHz": 0.162}, "Zn1": {"Vzz_1e21_V_per_m2": -0.11, "asymmetry": 0.58, "isotope": "67Zn", "quadrupole_coupling_size_MHz": 0.325, "highest_NQR_line_MHz": 0.092}, "Zn2": {"Vzz_1e21_V_per_m2": -0.85, "asymmetry": 0.1, "isotope": "67Zn", "quadrupole_coupling_size_MHz": 2.51, "highest_NQR_line_MHz": 0.751}}}, "structure": {"cell": {"a": 5.11, "b": 7.463, "c": 15.712}, "sites": [["La", "2a", 0, 0, 0], ["La", "4i", 0, 0, 0.3333], ["La", "4j", 0.5, 0, 0.1724], ["Mg", "2d", 0.5, 0, 0.5], ["Zn", "4h", 0, 0.231, 0.5], ["Zn", "8l", 0, 0.2669, 0.1518]], "relaxed_in": "r²SCAN", "starting_structure": "a guess, made by putting other elements into a known structure and scaling its cell"}, "ground_state": {"method": "r²SCAN", "program": "dft", "energy_above_hull_meV_per_atom": 45, "magnetic_order": "ferromagnetic", "kind_of_order_is_decided_in_this_method": false}, "notes_on_the_results": {"notes": ["At Mg, Zn1 and Zn2, a coarser mesh of k-points may change the gradient by up to a quarter, or by 0.04 × 10²¹ V/m² where it is small.", "Where the asymmetry is near 1, Vzz's sign and axis say little.", "The remaining notes are on the crystal's structure and ground state.", "The magnetic order is undecided, since the lowest states are too close to rank with confidence. DFT often gives a metal weak moments that the real one lacks, so this one's may not be real."]}, "run_times": {"this_property": ["r²SCAN single point with electric field gradients, 2 runs (12 atoms, spin-polarised): 46 s (320 k-points) and 74 s (648 k-points) on 16 vCPUs (AMD EPYC)."]}}